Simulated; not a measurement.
{"formula": "BaNd2Ti3O10", "space_group": "P2_1/m", "property": "relaxed structure and ground state", "method": {"name": "RPBE", "program": "our DFT code", "in_general": "The crystal is relaxed with density functional theory in our DFT code, a plane-wave PAW code, using RPBE, a GGA functional, with spin. DFT starts from a learned potential's guess (PET-MAD or PET-OMat) where that lies near the starting structure, and from the starting structure too where the guess goes far. A few collinear magnetic orders are tried wherever a moment survives, and the relaxation keeps the starting symmetry unless such an order lowers it. All this is at 0 K, for perfectly ordered crystals, without zero-point energy, spin–orbit coupling, a Hubbard U or long-range dispersion forces.", "caveats": ["Holding 4f in the core can leave false steps in formation energy against La and Lu, which keep it in the valence. We haven't measured them in RPBE. A frozen 4f shell overstates the lanthanides' contraction. In our r²SCAN tests against measured cells, insulators' volumes were typically 2% too large with Pr or Nd and 1 to 2% too small with Dy to Tm, against 0.5% too large with Y, La or Lu.", "Our PAW files hold the 4f electrons of Nd in the core, as those of a trivalent ion, so its 4f moments and levels are left out unless a method treats that shell by name."]}, "notes": ["Nd is calculated as trivalent, with its 4f electrons held in the core, so their moment and levels are left out. Its PAW file is pslibrary's, regenerated by Quantum ESPRESSO 7.5's atomic code with an added f projector that was set by agreement with VASP.", "Holding 4f in the core can leave false steps in formation energy against La and Lu, which keep it in the valence. We haven't measured them in RPBE. A frozen 4f shell overstates the lanthanides' contraction. In our r²SCAN tests against measured cells, insulators' volumes were typically 2% too large with Pr or Nd and 1 to 2% too small with Dy to Tm, against 0.5% too large with Y, La or Lu."], "structure": {"cell": {"a": 7.833, "b": 7.72, "c": 14.721, "beta": 97.52}, "sites": [["Ba", "2e", 0.1282, 0.25, 0.5063], ["Ba", "2e", 0.636, 0.25, 0.5365], ["Nd", "2e", 0.2153, 0.25, 0.8511], ["Nd", "2e", 0.2941, 0.25, 0.1702], ["Nd", "2e", 0.7054, 0.25, 0.8432], ["Nd", "2e", 0.7854, 0.25, 0.1319], ["Ti", "2a", 0, 0, 0], ["Ti", "2b", 0.5, 0, 0], ["Ti", "4f", 0.0666, 0.5015, 0.2914], ["Ti", "4f", 0.4203, 0.501, 0.7043], ["O", "2e", 0.0935, 0.25, 0.2946], ["O", "2e", 0.4212, 0.25, 0.7472], ["O", "2e", 0.5544, 0.25, 0.288], ["O", "2e", 0.5525, 0.25, 0.983], ["O", "2e", 0.9377, 0.25, 0.9778], ["O", "2e", 0.9513, 0.25, 0.7557], ["O", "4f", 0.0566, 0.0484, 0.1302], ["O", "4f", 0.0839, 0.5472, 0.4099], ["O", "4f", 0.1873, 0.5167, 0.7483], ["O", "4f", 0.2436, 0.041, 0.9759], ["O", "4f", 0.3193, 0.5225, 0.2745], ["O", "4f", 0.3809, 0.033, 0.5842], ["O", "4f", 0.496, 0.5359, 0.8696]], "relaxed_in": "RPBE", "starting_structure": "a calculated one from the Materials Project", "before_relaxation": {"space_group": "P2_1/m", "cell": {"a": 7.785, "b": 7.676, "c": 14.544, "beta": 97.55}, "sites": [["Ba", "2e", 0.1287, 0.25, 0.5058], ["Ba", "2e", 0.6348, 0.25, 0.5336], ["Nd", "2e", 0.215, 0.25, 0.8518], ["Nd", "2e", 0.2931, 0.25, 0.1675], ["Nd", "2e", 0.7051, 0.25, 0.844], ["Nd", "2e", 0.7847, 0.25, 0.1351], ["Ti", "2a", 0, 0, 0], ["Ti", "2b", 0.5, 0, 0], ["Ti", "4f", 0.0672, 0.5019, 0.2904], ["Ti", "4f", 0.4213, 0.5004, 0.7055], ["O", "2e", 0.0934, 0.25, 0.2939], ["O", "2e", 0.4216, 0.25, 0.7476], ["O", "2e", 0.5551, 0.25, 0.286], ["O", "2e", 0.5552, 0.25, 0.9846], ["O", "2e", 0.9364, 0.25, 0.9782], ["O", "2e", 0.9505, 0.25, 0.7567], ["O", "4f", 0.0526, 0.048, 0.1316], ["O", "4f", 0.0849, 0.5487, 0.4103], ["O", "4f", 0.1874, 0.5154, 0.7486], ["O", "4f", 0.2447, 0.0459, 0.98], ["O", "4f", 0.3189, 0.5212, 0.2726], ["O", "4f", 0.382, 0.0331, 0.5838], ["O", "4f", 0.4913, 0.5337, 0.8681]]}}, "values": {"volume_Å3_per_atom": 13.79, "density_g_per_cm3": 5.49, "formation_energy_eV_per_atom": -3.044, "band_gap_eV": 2.35, "least_direct_gap_eV": 2.36, "magnetic_order_without_4f_moments": "none"}, "notes_on_the_results": {"notes": ["Relaxed BaNd₂Ti₃O₁₀: space group P2_1/m, 64 atoms in the primitive cell, 13.79 Å³ per atom, 5.49 g/cm³", "Neighbours: Ba1 has 7 O (4 at 2.70, 2 at 2.73 and 1 at 3.09 Å). Ba2 has 8 O (6 at 2.73 to 2.81 and 2 at 3.27 Å) [2 more O at 3.63 to 3.72 Å]. Nd1 has 12 O (6 at 2.34 to 2.55 and 6 at 3.04 to 3.17 Å) [distorted NdO₁₂ cuboctahedron]. Nd2 has 10 O (8 at 2.44 to 2.60 and 2 at 3.26 Å) [2 more O at 3.63 to 3.71 Å]. Nd3 has 10 O at 2.45 to 2.96 Å [2 more O at 3.47 Å]. Nd4 has 12 O (10 at 2.51 to 2.75 and 2 at 3.11 to 3.17 Å). Ti1 and Ti2 have 6 O at 1.94 to 2.02 Å [TiO₆ octahedron]. Ti3 and Ti4 have 6 O (5 at 1.77 to 2.04 and 1 at 2.39 to 2.44 Å) [TiO₆ octahedron, uneven bonds, angles 75 to 106°]. O1 has 2 Ti at 1.95 Å (168° apart), 1 Nd at 2.56 Å and 1 Ba at 3.09 Å. O2, O6 and O9 have 2 Ti at 2.00 to 2.04 Å (141 to 144° apart) and 2 Nd at 2.34 to 2.55 Å. O3 has 2 Ti at 1.93 Å (167° apart) and 2 Nd at 2.50 and 3.11 Å. O4 and O5 have 2 Ti at 2.00 to 2.01 Å (148 to 150° apart) and 3 Nd (2 at 2.51 to 2.70 and 1 at 3.04 to 3.07 Å). O7 has 2 Ti at 1.95 and 2.39 Å and 3 Nd (1 at 2.44, 1 at 2.64 and 1 at 2.96 Å). O8 and O12 have 1 Ti at 1.77 Å and 3 Ba at 2.70 to 2.81 Å. O10 has 2 Ti at 2.01 and 2.02 Å (153° apart) and 3 Nd (1 at 2.43, 1 at 2.74 and 1 at 3.26 Å). O11 has 2 Ti at 2.03 Å (162° apart), 2 Nd at 2.46 and 2.60 Å and 1 Ba at 3.27 Å. O13 has 2 Ti at 1.94 and 2.44 Å and 3 Nd (1 at 2.46, 1 at 2.75 and 1 at 2.81 Å). The shortest Nd–Ti distance is 3.31 Å, Ba–Ti 3.69 Å, Ti–Ti 3.82 Å, Nd–Nd 3.86 Å and Ba–Ba 3.94 Å.", "Formation energy: −3.044 eV per atom, from bcc Ba (space group Im-3m), double hcp Nd (space group P6_3/mmc), hcp Ti (space group P6_3/mmc) and O₂ molecules.", "Magnetism: no moments survive from a start with parallel spins. Nd's 4f moment is left out, since its 4f electrons are held in the core.", "Band gap (RPBE): 2.35 eV, indirect, from a point near k = (0, 0.18, 0) to Γ. At their nearest, the two edges' k-points lie 0.14 Å⁻¹ apart. The least direct gap is 2.36 eV, at the zone-boundary point k = (0, 0, 0.5). Here k is in the reciprocal axes of the conventional cell."]}, "run_times": {"this_calculation": ["The learned potential PET-OMat, first guess at the structure, which DFT may not use (64 atoms): 10 s on 4 vCPUs (Intel Xeon).", "Our DFT code, RPBE single point, 2 runs (64 atoms): 26 s (48 k-points) and 51 s (12 k-points, spin-polarised) on 16 vCPUs.", "Our DFT code, RPBE relaxation (64 atoms, 12 k-points, 11 steps): 2.3 min on 16 vCPUs (AMD EPYC).", "Our DFT code, RPBE single point with band energies, 2 runs (64 atoms, 12 k-points): 52 s (bands at 19 k-points) and 61 s (bands at 26 k-points) on 16 vCPUs (Intel Xeon).", "Together these used 88 vCPU-minutes."]}}